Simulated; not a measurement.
{"formula": "BaAlNbO5", "space_group": "C2/c", "property": "point defect", "of": {"defect": "Er on Ba's site"}, "method": {"name": "r²SCAN supercell at one k-point, searched from several starting structures in PBEsol, corrected for its size, and set against HSE06's band edges, with the 4f electrons of Er held in the core, as many as Er³⁺ has", "program": "VASP 6.6.1, with our DFT code for the band edges and the permittivity, and pydefect 0.10.1 for the correction", "known_error": "This sort of defect wasn't checked systematically, but donors' levels deeper than 0.1 eV were 0.4 eV from measured ones on average, and anion vacancies' 0.6 eV; any level at which the 4f shell of Er gains or loses an electron is missing, and so is any charge that needs one; formation energies were 0.5 eV off for Schottky and Frenkel pairs, nearly all in halides, and a like calculation of neutral oxygen vacancies was 0.8 eV off."}, "notes": ["Charges from +1 to −1 were calculated, in a supercell of 80 atoms whose images lie 10.6 Å apart. There, at one mean-value k-point, away from Γ, VASP relaxed ten defect structures with PBEsol, and then, with r²SCAN, the best at each charge that the defect held. A relaxation stops, often at its first step in the second functional, once it is predicted to gain under 4 meV more in the first or 8 meV in the second, and that gain is counted. One that runs out of steps may have up to 50 meV left. The size correction (after Kumagai and Oba) uses a static permittivity of 13 to 146 by axis.", "Only the nearest neighbours are listed, so longer bonds may be left out. In such a compound of Nb, HSE06's gap may be too wide as well as too narrow, and the levels' depths err with it. The edges' error also passes into the formation energies of charged states, and of those with a shallow or localised carrier.", "The remaining notes are on the crystal's structure and ground state.", "In a wide-gap oxide of Ti, V, Nb, Ta, Mo or W, the gap in r²SCAN is typically 0 to 15% below the measured edge of absorption, by our tests."], "caution": "Some of these results are doubtful; see the notes after them.", "values": {"host_band_gap_eV": 4.48, "stable_charges": [1, 0], "further_charges_may_be_stable": true, "transition_levels": [{"charges": "+1/0", "above_valence_band_eV": 3.86, "below_conduction_band_eV": 0.62, "kind": "electron localised at the defect"}], "formation_energy_with_fermi_level_at_valence_band_top_eV": {"+1": -3.35, "0": 0.51}, "formation_energy_with_fermi_level_in_mid_gap_eV": -1.11, "growth_for_these_energies": {"favours_the_defect": "most", "chemical_potentials_from_elements_at_0_K_eV": {"Er": -4.72, "Ba": -3.16}, "in_equilibrium_with": ["the phases into which the crystal would decompose, in its place", "solid BaNb₂O₆ from the Materials Project", "solid Ba₅Nb₄O₁₅ from the Materials Project", "solid ErNbO₄ from the Materials Project", "solid Ba₉Nb₁₀O₃₀ from the Materials Project"]}, "unpaired_electrons_outside_4f_shells": {"+1": 0, "0": 1}, "capture_of_a_carrier": {"charge_before": 0, "captures": "hole", "zero_phonon_line_eV": 3.86, "relaxation_energy_eV": 0.75, "mean_phonon_energy_meV": 87, "huang_rhys_factor": 8.6, "classical_barrier_to_nonradiative_capture_eV": 3.2, "emission_peak_if_radiative_eV": 3.1, "emission_width_at_300_K_eV": 0.62}}, "structure": {"cell": {"a": 7.042, "b": 9.358, "c": 7.524, "beta": 114.39}, "sites": [["Ba", "4e", 0, 0.3321, 0.25], ["Al", "4e", 0, 0.6898, 0.25], ["Nb", "4a", 0, 0, 0], ["O", "4e", 0, 0.0556, 0.25], ["O", "8f", 0.0856, 0.1989, 0.605], ["O", "8f", 0.204, 0.4281, 0.8987]], "relaxed_in": "r²SCAN", "starting_structure": "a guess, made by putting other elements into a known structure and scaling its cell"}, "ground_state": {"method": "r²SCAN", "program": "our DFT code", "energy_above_hull_meV_per_atom": 56, "magnetic_order": "none"}, "notes_on_the_results": {"notes": ["Aligned by the mean electrostatic potential, HSE06's valence-band top lies 0.74 eV below r²SCAN's, and its conduction-band bottom 0.32 eV above r²SCAN's, whose gap is 3.41 eV with the supercell's settings. Unless it is said below, a deep level stays put while those edges move, so its depth changes by that edge's shift.", "At the level (+1/0) the electron is localised on a single Nb (one with 6 O neighbours). Its energy is taken from the orbital that it fills, in the distorted cell with that orbital empty, since r²SCAN would spread it out, and moves with the conduction-band bottom from r²SCAN to HSE06. It isn't known whether the defect can turn negative, since no starting structure put a second electron into the first one's distortion.", "At a charge of +1, it has 7 O at 2.27 to 2.50 Å, where Ba had 7 O at 2.59 to 2.78 Å. At a charge of 0 the defect has the localised electron. 64% of its orbital is on one Nb, with 17% in all on two more Nb nearby. The first Nb's 6 bonds to O, of 1.93 to 2.11 Å, lengthen by between 0.00 and 0.08 Å.", "These energies put the crystal 56 meV per atom above its competing phases of other formulas, so it is taken as level with them, which narrows the chemical potentials' range or fixes them.", "At a charge of 0 the defect can capture a hole from the valence-band top, which frees 3.86 eV. The atoms then move, by 1.7 amu^½ Å in mass-weighted distance, and give 0.75 eV to phonons, so the emission peaks at 3.10 eV. Of that relaxation, 0.35 eV is the correction for the cell's size, mostly for the ions' polarisation beyond it. The motion and its forces are only those within the cell. By the forces that set off that motion, the phonons' mean energy is 87 meV, and so the Huang–Rhys factor is 8.6. That makes the band 0.60 eV wide at half its height in the cold, and 0.62 eV at 300 K. The two states' parabolas cross 3.2 eV up, which is the classical barrier to capture without light. Any error in HSE06's gap passes into these energies. Stiff modes rule the phonons' mean energy, so the Huang–Rhys factor is a lower bound. This isn't the light of a transition within Er's own d or f shells, which wasn't calculated. The hole is taken from its band's edge, though by this method it first traps itself in this crystal, by 0.91 eV, which would lower the zero-phonon line by as much. In our tests in GaN, this method's emission peaks were 0.15 to 0.9 eV too low.", "The 4f electrons of Er are held in the core, so any band edge, level or trapping that they would bring is left out. At a charge of −1 the extra electrons spread widely from each of the search's usual starting structures that settled in PBEsol, whose conduction band lies too low. So four distorted starting structures were relaxed again at a k-point where that band lies 0.07 eV higher. None gave a settled structure with those electrons localised in the gap. A DX centre isn't ruled out.", "By this method an electron also traps itself in the perfect crystal, by 0.44 eV, so no more than the rest of its depth binds it to the defect.", "O₂ is taken as no richer than at 1000 K and 1 bar, and all else is at 0 K. With the Fermi level less than 3.35 eV above the valence-band top its energy is below zero, so it would form until it had pushed the Fermi level back. No growth is in equilibrium with so unstable a crystal. Its own atoms' chemical potentials are on average 0.06 eV higher than those that are used, and one element's may be many times that, which would shift the formation energies, but not the levels."]}, "run_times": {"this_property": ["Our DFT code, r²SCAN single point (16 atoms, 45 k-points): 12 s on 4 vCPUs (Intel Xeon).", "Our DFT code, HSE06 single point with band energies (16 atoms, 24 k-points, bands at 5 k-points): 64 s on 16 vCPUs (Intel Xeon).", "Our DFT code, r²SCAN single point with band energies (16 atoms, 84 k-points, bands at 4 k-points): 24 s on 4 vCPUs (Intel Xeon).", "Our DFT code, r²SCAN DFPT Γ-point phonons, permittivity and Born charges with their ground state (16 atoms, 45 k-points, further k-points of its own for the field's response): 67 s on 16 vCPUs (Intel Xeon).", "Our DFT code, r²SCAN DFPT Γ-point phonons with their ground state (16 atoms, 160 k-points): 63 s on 16 vCPUs (Intel Xeon).", "pydefect, finite-size charge corrections, 16 runs: 2 to 5 s each on 4 vCPUs (AMD EPYC), summing to 49 s.", "Its runs, timed or not, include those on the perfect crystal, and any on an element, but not those behind its hull of competing phases."]}}